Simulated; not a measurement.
{"formula": "Pd4Pt4Sn", "space_group": "I4/mmm", "property": "Mössbauer parameters", "of": {"nucleus": "119Sn"}, "method": {"name": "r²SCAN", "program": "dft", "known_error": "In our tests its isomer shifts missed 27 measured ones by 0.12 mm/s on average, and its splittings were typically a quarter off, and too large for tin(II)."}, "notes": ["The parameters are for atoms at rest. Velocities are for the γ ray of 23.87 keV. The splitting has the sign of eQVzz, for the excited level's tabulated quadrupole moment Q of −132 mb (Stone, IAEA, INDC(NDS)-0833, 2021).", "The isomer shift is against CaSnO₃ or SnO₂, from the density at the nucleus by a straight line that is fitted to the measured shifts of 27 sites. How well it ranks similar crystals hasn't been tested.", "Spin–orbit coupling is left out, which can move the gradients at and beside Pt and Sn. In our tests it moved some heavy elements' by next to nothing, and Bi's in Bi₂Se₃ by over half."], "structure": {"cell": {"a": 8.402, "c": 3.945}, "sites": [["Pd", "8h", 0.3338, 0.3338, 0], ["Pt", "8i", 0.3346, 0, 0], ["Sn", "2a", 0, 0, 0]], "relaxed_in": "r²SCAN", "starting_structure": "a calculated one from the Alexandria database"}, "values": {"sites": {"Sn": {"isomer_shift_mm_per_s": 1.25, "quadrupole_splitting_mm_per_s": -0.17, "Vzz_1e21_V_per_m2": 2.06, "asymmetry": 0, "Vzz_axis": "along c"}}}, "ground_state": {"method": "r²SCAN", "program": "dft", "energy_above_hull_meV_per_atom": 0, "magnetic_order": "none"}, "notes_on_the_results": {"notes": ["By Löwdin's projections, Sn's valence shell holds 1.30 s and 2.62 p electrons, of which the p orbital along the axis of Vzz holds 0.84 electrons, and the two across it 0.89 each on average. These counts move charge from anions to cations, so they compare only between sites with like neighbours, and to about 0.03 electron. In our tests an imbalance of under 0.2 electron followed the gradient poorly. In a few test crystals an s electron was worth about +3.6 mm/s of shift, and a p electron −0.4."]}, "run_times": {"this_property": ["r²SCAN single point with electric field gradients (9 atoms, 3,000 k-points): 18 s on 16 vCPUs (AMD EPYC).", "r²SCAN single point with electric field gradients (9 atoms, 1,440 k-points): 33 s on 4 vCPUs (AMD EPYC).", "r²SCAN single point (9 atoms, 648 k-points): 26 s on 4 vCPUs (AMD EPYC).", "Together these used 8.7 vCPU-minutes."]}}